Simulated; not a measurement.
{"formula": "TaNbO5", "space_group": "Pnma", "property": "Bader charges", "method": {"name": "r²SCAN, with Bader's analysis of the density", "program": "our DFT code", "known_error": "In our tests on over 100 crystals, our DFT code's and VASP's mean charges of an element differed by 0.01 e in the median, and by about 0.3 e at most, in perchlorates, where our DFT code's match a calculation with all the electrons."}, "notes": ["Sites are numbered by element in the order of the structure's list, and are given only where an element's atoms differ by 0.05 e or more.", "A Bader charge is not an oxidation state: in a salt it's usually smaller, and in an alloy it also counts how the atoms share the space.", "Our own script averages the atoms' charges, and gives any maximum of the density on a bond between two like atoms of a non-metal or metalloid to those atoms.", "The values leave out spin–orbit coupling.", "The remaining notes are on the crystal's structure and ground state.", "Another structure of this formula, one from our own calculations in space group P-1, lies 87 meV per atom below the crystal.", "The gap in r²SCAN is typically 20 to 30% too narrow, by our tests."], "values": {"mean_charges_e": {"Ta": 2.9, "Nb": 2.99, "O": -1.18}, "charges_of_unlike_sites_e": {"O1": -1.12, "O2": -1.19, "O3": -1.19, "O4": -1.19}, "mean_basin_volumes_Å3": {"Ta": 12.5, "Nb": 9.0, "O": 18.1}}, "structure": {"cell": {"a": 12.286, "b": 5.707, "c": 7.137}, "sites": [["Ta", "4c", 0.1552, 0.25, 0.4679], ["Nb", "4c", 0.4448, 0.25, 0.6501], ["O", "4a", 0, 0, 0], ["O", "4c", 0.0772, 0.25, 0.6899], ["O", "4c", 0.3037, 0.25, 0.5183], ["O", "8d", 0.1198, 0.511, 0.3323]], "relaxed_in": "r²SCAN", "starting_structure": "a calculated one from the Materials Project"}, "ground_state": {"method": "r²SCAN", "program": "our DFT code", "energy_above_hull_meV_per_atom": 89, "magnetic_order": "none"}, "notes_on_the_results": {"notes": ["The basins leave out 11% of the cell, where the density is under 0.001 electrons per bohr³."]}, "run_times": {"this_property": ["Our DFT code, r²SCAN single point with Bader charges (28 atoms, 80 k-points): 17 s on 16 vCPUs (AMD EPYC)."]}}